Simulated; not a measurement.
{"formula": "Au6GaSb2", "space_group": "C2/m", "property": "Mössbauer parameters", "of": {"nucleus": "121Sb"}, "method": {"name": "r²SCAN", "program": "dft", "known_error": "In our tests its isomer shifts missed 16 measured ones by 0.5 mm/s on average, and its quadrupole couplings missed 83 measured ones of various elements, three of them Sb's, by 10% in the median."}, "notes": ["The parameters are for atoms at rest. Velocities are for the γ ray of 37.13 keV. The coupling is eQVzz, for the ground level's tabulated quadrupole moment Q of −543 mb (Stone, IAEA, INDC(NDS)-0833, 2021).", "The isomer shift is against InSb, from the density at the nucleus by a straight line that is fitted to the measured shifts of 16 sites. In our tests that line put InSb itself at +0.47 mm/s, and not at zero. How well it ranks similar crystals hasn't been tested.", "Spin–orbit coupling is left out, which can move the gradients at and beside Au and Sb. In our tests it moved some heavy elements' by next to nothing, and Bi's in Bi₂Se₃ by over half."], "values": {"sites": {"Sb": {"isomer_shift_mm_per_s": -2.54, "quadrupole_coupling_mm_per_s": 4.6, "Vzz_1e21_V_per_m2": -10.5, "asymmetry": 0.14, "Vzz_axis": "at 16° to its shortest bond (to Au)"}}}, "structure": {"cell": {"a": 13.373, "b": 3.801, "c": 8.241, "beta": 110.16}, "sites": [["Au", "4i", 0.1721, 0, 0.9312], ["Au", "4i", 0.287, 0, 0.2978], ["Au", "4i", 0.4858, 0, 0.2269], ["Ga", "2a", 0, 0, 0], ["Sb", "4i", 0.1268, 0, 0.4267]], "relaxed_in": "r²SCAN", "starting_structure": "a calculated one from the Alexandria database"}, "ground_state": {"method": "r²SCAN", "program": "dft", "energy_above_hull_meV_per_atom": 88, "magnetic_order": "none"}, "notes_on_the_results": {"notes": ["By Löwdin's projections, Sb's valence shell holds 1.85 s and 3.32 p electrons, of which the p orbital along the axis of Vzz holds 1.18 electrons, and the two across it 1.07 each on average. These counts move charge from anions to cations, so they compare only between sites with like neighbours, and to about 0.03 electron. In our tests an imbalance of under 0.2 electron followed the gradient poorly. In a few test crystals an s electron was worth about −19 mm/s of shift, and a p electron +1."]}, "run_times": {"this_property": ["r²SCAN single point with electric field gradients, 2 runs (9 atoms): 21 s (972 k-points) and 49 s (2,112 k-points) on 16 vCPUs (AMD EPYC).", "r²SCAN single point (9 atoms, 480 k-points): 17 s on 16 vCPUs (AMD EPYC).", "Together these used 23 vCPU-minutes."]}}